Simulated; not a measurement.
{"formula": "BaAl4O7", "space_group": "Pmn2_1", "property": "point defect", "of": {"defect": "interstitial Al"}, "method": {"name": "r²SCAN supercell at one k-point, searched from several starting structures in PBEsol, corrected for its size, and set against HSE06's band edges", "program": "VASP 6.6.1, with our DFT code for the band edges and the permittivity, and pydefect 0.10.1 for the correction"}, "notes": ["Charges from +3 to +1 were calculated, in a supercell of 96 atoms whose images lie 10.3 Å apart. There, at one mean-value k-point, away from Γ, VASP relaxed nine defect structures with PBEsol, and then, with r²SCAN, the best at each charge that the defect held. A relaxation stops, often at its first step in the second functional, once it is predicted to gain under 4 meV more in the first or 8 meV in the second, and that gain is counted. One that runs out of steps may have up to 50 meV left. The size correction (after Kumagai and Oba) uses a static permittivity of 9.0 to 12.8 by axis.", "The remaining notes are on the crystal's structure and ground state.", "The gap in r²SCAN is typically 20 to 30% too narrow, by our tests."], "caution": "Some of these results are doubtful; see the notes after them.", "values": {"host_band_gap_eV": 6.06, "stable_charges": [3, 2, 1, 0], "further_charges_may_be_stable": true, "transition_levels": [{"charges": "+3/+2", "above_valence_band_eV": 2.77, "below_conduction_band_eV": 3.29}, {"charges": "+2/+1", "above_valence_band_eV": 4.33, "below_conduction_band_eV": 1.73}, {"charges": "+1/0", "above_valence_band_eV": 6.01, "below_conduction_band_eV": 0.05, "kind": "shallow donor"}], "formation_energy_with_fermi_level_at_valence_band_top_eV": {"+3": -8.98, "+2": -6.21, "+1": -1.89, "0": 4.12}, "formation_energy_with_fermi_level_in_mid_gap_eV": -0.16, "growth_for_these_energies": {"favours_the_defect": "most", "chemical_potentials_from_elements_at_0_K_eV": {"Al": -0.05}, "in_equilibrium_with": ["the phases into which the crystal would decompose, in its place", "solid Ba₂Al₆O₁₁ (structure by analogy)", "solid Ba₇Al₆₄O₁₀₃ from the Materials Project", "solid BaAl₄ from the Materials Project"]}, "opposite_growth": {"chemical_potentials_from_elements_at_0_K_eV": {"Al": -6.66}, "in_equilibrium_with": ["the phases into which the crystal would decompose, in its place", "O₂ gas at 1000 K and 1 bar", "solid Ba₂Al₆O₁₁ (structure by analogy)", "solid Ba₇Al₆₄O₁₀₃ from the Materials Project"], "adds_to_formation_energy_eV": 6.61}, "unpaired_electrons": {"+3": 0, "+2": 1, "+1": 0}, "capture_of_a_carrier": {"charge_before": 3, "captures": "electron", "zero_phonon_line_eV": 3.29, "relaxation_energy_eV": 3.0, "mean_phonon_energy_meV": null, "huang_rhys_factor": null, "classical_barrier_to_nonradiative_capture_eV": null, "emission_peak_if_radiative_eV": null, "emission_width_at_300_K_eV": null}}, "structure": {"cell": {"a": 12.823, "b": 5.151, "c": 4.902}, "sites": [["Ba", "2a", 0, 0.1774, 0], ["Al", "4b", 0.1188, 0.6794, 0.4802], ["Al", "4b", 0.2495, 0.1781, 0.4708], ["O", "2a", 0, 0.7966, 0.3668], ["O", "4b", 0.1324, 0.735, 0.8288], ["O", "4b", 0.1365, 0.3515, 0.4076], ["O", "4b", 0.2232, 0.8641, 0.3259]], "relaxed_in": "r²SCAN", "starting_structure": "a calculated one from the Alexandria database"}, "ground_state": {"method": "r²SCAN", "program": "our DFT code", "energy_above_hull_meV_per_atom": 38, "magnetic_order": "none"}, "notes_on_the_results": {"notes": ["Aligned by the mean electrostatic potential, HSE06's valence-band top lies 0.82 eV below r²SCAN's, and its conduction-band bottom 0.17 eV above r²SCAN's, whose gap is 5.07 eV with the supercell's settings. Unless it is said below, a deep level stays put while those edges move, so its depth changes by that edge's shift.", "The level (+1/0) is shallow: no supercell had that charge, and a hydrogen-like model with a calculated band mass of 0.42 free-electron masses binds it by roughly 0.051 eV.", "At a charge of +3, it has 4 O at 1.70 to 1.89 Å, and one O atom has moved 1.5 Å towards it. At a charge of +2, with one unpaired electron and 67% of the atoms' spin on one Al and one Ba, it has 3 O at 1.81 Å, and one Ba atom has moved 1.1 Å away from it. At a charge of +1, it has 3 O at 1.86 to 1.91 Å, and one Ba atom has moved 1.2 Å away from it.", "These energies put the crystal 38 meV per atom above its competing phases of other formulas, so it is taken as level with them, which narrows the chemical potentials' range or fixes them. From its element at 0 K, whatever else that would form, it costs 0.05 eV less.", "At a charge of +3 the defect can capture an electron from the conduction-band bottom, which frees 3.29 eV. The atoms then rearrange, by 21.6 amu^½ Å in mass-weighted distance, and give 3.00 eV to phonons, so the emission peaks at 0.29 eV. Of that relaxation, 0.20 eV is the correction for the cell's size, mostly for the ions' polarisation beyond it. The motion and its forces are only those within the cell. An atom moves by 1.5 Å or more, so that distance is too long if a like site lies nearer. By the forces that set off that motion, the phonons' mean energy is 14 meV, and so the Huang–Rhys factor is 219. That makes the band 0.48 eV wide at half its height in the cold, and 0.94 eV at 300 K. The two states' parabolas cross 0.01 eV up, which is the classical barrier to capture without light. Any error in HSE06's gap passes into these energies. One pair of parabolas doesn't describe so long a move, so the phonons' energy, the Huang–Rhys factor and the barrier can't be trusted. By these energies so much of what the capture frees goes to phonons that it would hardly give light, so its peak and width are only for information. In our tests in GaN, this method's emission peaks were 0.15 to 0.9 eV too low.", "No run was made at a charge of 0, so a deeper state there isn't ruled out. No run was made at a negative charge, since the search stops where PBEsol shows no level of the defect's own for more electrons, so such a state isn't ruled out. No search was made for a distortion that traps its electron on the host's atoms, and one so light is taken to stay free.", "O₂ is taken as no richer than at 1000 K and 1 bar, and all else is at 0 K. With the Fermi level less than 3.11 eV above the valence-band top its energy is below zero, so it would form until it had pushed the Fermi level back.", "The size correction reaches 1.6 eV, so the energy at a charge of +3 is less sure. Each charge's spin was chosen at a k-point that splits degenerate levels, and in PBEsol unless another came close there, so a higher one may be the true one. Only its likeliest places were calculated, so a lower one may have been missed. Only the nearest neighbours are listed, so longer bonds may be left out. HSE06 often makes so wide a gap too narrow, by a few tenths of an eV or, in the widest, by over 2 eV, so levels may lie further from one edge or both than is given, and one just inside the true gap may be missed. The edges' error also passes into the formation energies of charged states, and of those with a shallow or localised carrier.", "The remaining notes are on the crystal's structure and ground state.", "Another structure of this formula, one built by analogy with a form of SrAl₄O₇, in space group C2/c, lies 21 meV per atom below the crystal."], "on_the_method": {"known_error": "This sort of defect wasn't checked systematically, but donors' levels deeper than 0.1 eV were 0.4 eV from measured ones on average, and anion vacancies' 0.6 eV; formation energies were 0.5 eV off for Schottky and Frenkel pairs, nearly all in halides, and a like calculation of neutral oxygen vacancies was 0.8 eV off."}}, "run_times": {"this_property": ["Our DFT code, r²SCAN single point (24 atoms, 32 k-points): 23 s on 4 vCPUs (AMD EPYC).", "Our DFT code, HSE06 single point (24 atoms, 18 k-points): 61 s on 16 vCPUs (AMD EPYC).", "Our DFT code, r²SCAN single point with band energies (24 atoms, 64 k-points, bands at 4 k-points): 34 s on 4 vCPUs (AMD EPYC).", "Our DFT code, r²SCAN DFPT Γ-point phonons, permittivity and Born charges with their ground state (24 atoms, 32 k-points, further k-points of its own for the field's response): 64 s on 16 vCPUs (AMD EPYC).", "pydefect, finite-size charge corrections, 14 runs: 2 to 4 s each on 4 vCPUs, summing to 40 s.", "Its runs, timed or not, include those on the perfect crystal, and any on an element, but not those behind its hull of competing phases."]}}